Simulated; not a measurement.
{"property": "core-level binding energies and their shifts (XPS)", "surface": "hydroxylated hexagonal La₂O₃(0001), with 10.0 OH per nm²", "species": "What this step leaves on the surface.", "step": "First ligand exchange, on hydroxylated hexagonal La₂O₃(0001), with 10.0 OH per nm²: ZrCl₄ binds at O–H and loses Cl as HCl", "equation": "O–H* + ZrCl₄ → O–ZrCl₃* + HCl", "notation": "A star marks what is bound to the surface.", "molecules": ["ZrCl₄, zirconium tetrachloride", "HCl, hydrogen chloride"], "structure_from": "r²SCAN+rVV10 in our DFT code relaxed it, after a search with a learned potential. In that functional the step's energy is -2.73 eV, where a negative one is downhill. That doesn't show that the step occurs, and the product may have lower forms.", "series": ["Core levels after a step on several surfaces: ZrCl₄ binds at X–H and loses Cl as HCl, changing the surface", "Core levels after a step on hydroxylated hexagonal La₂O₃(0001), with 10.0 OH per nm²: MCl₄ binds at O–H and loses Cl as HCl, changing the central atom M", "Core levels after a step on hydroxylated hexagonal La₂O₃(0001), with 10.0 OH per nm²: ZrL₄ binds at O–H and loses L as HL, changing the ligand L", "Core levels after a step on hydroxylated hexagonal La₂O₃(0001), with 10.0 OH per nm²: ZrCl₄ loses one Cl after another, the first as it arrives from the gas, changing the number of ligands already lost"], "slab": "The slab was cut from the bulk crystal, with 2 layers of five planes, of which the lowest is held. Water was split on it, at places that were sought with the learned potential PET-MAD and ranked in r²SCAN+rVV10. Its top layer is an oxyhydroxide, with one OH in twelve buried. Its back is bare and relaxed. Here its cell has 60 O, 36 La, 11 H, Zr and 3 Cl in all, on 1.20 nm², which makes 0.83 of the added species per nm². The ending has many forms. This is the lowest that a search found in this cell, and an adsorbate may bring about a lower one. The clean face is metastable, as a rearranged form of a slab of 108 atoms lies about 0.2 eV lower in r²SCAN+rVV10.", "definition": "A binding energy is the energy that takes one electron out of that atom's core shell, with the other electrons relaxed and the nuclei held, as in the main line of an X-ray photoelectron spectrum (XPS). It counts from the clean face's vacuum level, with the substrate's own lines held where they are on the clean face, as spectra are aligned in practice. A measured spectrum counts from the sample's Fermi level, and so lies several eV lower, so it's the distances between the lines here, the substrate's included, that compare with one. A shift is this line less the other, so that a positive one is a higher binding energy. Its initial-state part is the change in the depth of the shell's Kohn–Sham level without a hole, and its final-state part is the rest, which is negative where the hole is better screened. Satellites, multiplets and vibrations are left out.", "method": "Plane-wave PAW DFT in VASP 6.6.1, in r²SCAN, HSE06 and PBEsol, all on that one structure, with a cutoff of 450 eV, real-space projectors, Gaussian smearing of 0.05 eV, the Γ point, and the Coulomb kernel cut off across the vacuum. The PAW files are O, La, H, Zr_sv and Cl_GW. Each energy is the difference of two self-consistent total energies, with and without the hole (ΔSCF). The hole is spherical and has no spin, and the rest of the core is frozen. The runs have no spin. The electron leaves the slab. Our own classical correction turns the thin slab, with a hole in every cell, into a thick solid with one hole. It treats the hole as a charge in a layered dielectric (after Komsa and Pasquarello, Phys. Rev. Lett. 110, 095505, 2013), whose permittivity is the slab's own answer to a field in r²SCAN. With a hole the bands' fillings are held, with few or no empty bands, so VASP's warnings of too few bands and of their order are expected. The energy is minimised until a step gains under 3 meV, or for at most 16 steps (twice, if those still gain over 30), in PBEsol from the ground state's orbitals, and then in each other functional from the last one's. That aims at the state which grows out of the ground state, though where the hole pulls an empty level down, electrons can drift into it. Charges are Bader's, from critic2, and count the hole's own. They're only a rough guide to a shift, since a hole makes its atom's basin swell, and the border between two atoms of one element moves easily. So a species' gain of Bader electrons overstates what the hole draws from the slab, most of all where its atom is bonded to the surface. A bond here is a distance within about 0.4 Å of the sum of two covalent radii.", "scale": "The calculation gives only differences, so each functional is made to match one measured line of each element, which no shift depends on: Zr 3d5/2 at 178.8 eV from the Fermi level in zirconium (as given by the X-Ray Data Booklet), with HSE06 made to match r²SCAN on ZrCl4 gas instead; Cl 2p3/2 at 207.39 eV in HCl gas (as given by Beach, 1985); O 1s at 539.9 eV in H2O gas (as given by Ozaki et al., 2016). ", "known_errors": "Our lab check was on OH, water and small molecules on oxides, half of them on TiO₂. r²SCAN missed 14 measured shifts between two lines of one element in one sample by 0.30 eV on average, or 11% of their mean size (HSE06 by 0.31 eV and PBEsol by 0.29 eV), and by 1.1 at most, and had the right sign in 14 of the 14 of 0.2 eV or more. It missed 4 distances between lines of unlike elements by 0.34 eV on average, or 0.16% (HSE06 by 0.26 eV and PBEsol by 0.53 eV), and by 0.5 at most. That met our own marks. It had no case like this one, with such a species on this sort of substrate, so these values' errors may be larger. A transition metal's own line in a compound is less sure: r²SCAN missed 6 measured shifts of Ti, Cr, Fe and Co between gases by 0.45 eV on average, or 18% (HSE06 by 0.30 eV). The scale of Zr is set in a metallic crystal, and carries over to other materials less well. On such scales r²SCAN's binding energies of gases were off from measurements by -0.1 to +0.1 eV for Sn, -1.2 to -0.3 eV for Ti, -1.1 to -0.3 eV for Cr, +0.3 to +0.4 eV for Fe and +0.2 to +0.9 eV for Co (at most 0.3%), and no other element was tested. A distance between such a line and another element's has that error too, and shifts between like compounds should be surer. On the molecules by which we chose the PAW files, r²SCAN's shifts differed on average from those of all-electron PySCF, whose whole core relaxes, by 0.05 eV for Zr (2%; 4 molecules; 0.05 eV in the final-state part alone), 0.09 eV for Cl (3%; 7 molecules; 0.03 eV in the final-state part alone) and 0.03 eV for O (2%; 8 molecules; 0.05 eV in the final-state part alone). In tests on a few insulators and semiconductors, a line moved by 0.03 eV on average and 0.16 at most with the holes twice as far apart, at the same coverage (21 holes, in PBEsol); by 0.03 eV on average and 0.10 at most with a thicker slab (9 holes, in PBEsol); by 0.01 eV on average and 0.08 at most with a finer k-mesh (15 holes, in PBEsol); by 0.03 eV on average and 0.13 at most with a cutoff of 600 eV and exact projectors (9 holes, in r²SCAN). Between our thin slabs of one compound, the distance of the substrate's own lines from each other varies by up to about 0.4 eV (0.7 in SrTiO₃). No shift of a surface species from a free molecule was checked against measurements, and such a one also has the error of the face's vacuum level. The lines are for this coverage, and include the field of the species in the other cells. In three PBEsol tests outside metals, a quarter of the coverage moved a line by 0.14 to 0.37 eV, or 14 to 27% of the species' change to the vacuum level. A line also depends on its structure: bonds 0.02 Å shorter moved one molecule's Hf 4f by 0.22 eV.", "doubts_on_the_structure": ["Each line's atom is described by its bonds in the structure that was used."], "not_calculated": "La's line, which charge transfer splits in two.", "substrate": {"about": "Its own lines are of a hole on one atom near the clean slab's middle, which is only 6 Å under its outermost atoms, moved by their initial-state shifts to the mean of that element's atoms there.", "doubt": "The energy of the hole in O was slow to settle, so such a line, and the shifts from it, are less sure.", "binding_energy_eV": {"O 1s": {"r²SCAN": 532.08, "HSE06": 532.0, "PBEsol": 532.34}}, "standard_deviation_of_those_atoms'_levels_in_r²SCAN_eV": {"O": 0.11}, "electronic_permittivity_in_the_slab's_middle_in_r²SCAN": 4.2, "change_of_the_vacuum_level_from_the_clean_face's_in_r²SCAN_eV": 1.76}, "lines": [{"line": "Zr 3d5/2", "atom": "Zr1", "which_is": "Zr in Cl3Zr, bonded to 3 Cl, and to 3 O of the surface", "atoms_like_it_with_itself": 1, "bond_lengths_ang": {"Cl": [2.49, 2.51, 2.52], "surface O": [1.94, 2.14, 2.21]}, "height_over_the_clean_face's_outermost_heavy_atom_ang": 0.9, "doubt": "Its energy was slow to settle, as La₂O₃'s is without a hole too, and so is a little less sure.", "binding_energy_eV": {"r²SCAN": 185.5, "HSE06": 185.53, "PBEsol": 185.09}, "shifts": [{"from": "free ZrCl4's Zr bonded to 4 Cl", "eV": {"r²SCAN": -3.85, "HSE06": -3.82, "PBEsol": -3.87}, "initial-state_part_in_r²SCAN_eV": -2.75, "final-state_part_in_r²SCAN_eV": -1.1}], "in_r²SCAN": {"bader_charge_without_and_with_the_hole_e": [2.53, 2.52], "species'_gain_of_bader_electrons_with_the_hole": 0.55, "correction_for_the_hole's_images_already_included_eV": 3.16}}, {"line": "Cl 2p3/2", "atom": "Cl2", "which_is": "Cl in Cl3Zr, bonded to Zr, and to La of the surface", "atoms_like_it_with_itself": 2, "bond_lengths_ang": {"Zr": [2.52], "surface La": [3.46]}, "hydrogen_bonds": ["accepted from O, 2.50 Å from the H", "accepted from O, 2.47 Å from the H"], "height_over_the_clean_face's_outermost_heavy_atom_ang": 1.6, "doubt": "Its energy was slow to settle, as La₂O₃'s is without a hole too, and so is a little less sure.", "binding_energy_eV": {"r²SCAN": 202.25, "HSE06": 202.27, "PBEsol": 202.25}, "shifts": [{"from": "free ZrCl4's Cl bonded to Zr", "eV": {"r²SCAN": -3.75, "HSE06": -3.75, "PBEsol": -3.75}, "initial-state_part_in_r²SCAN_eV": -2.73, "final-state_part_in_r²SCAN_eV": -1.02}], "in_r²SCAN": {"bader_charge_without_and_with_the_hole_e": [-0.74, 0.03], "species'_gain_of_bader_electrons_with_the_hole": 0.21, "range_of_the_like_atoms'_initial-state_shifts_from_this_one_eV": [0.0, 0.17], "correction_for_the_hole's_images_already_included_eV": 3.25}}, {"line": "Cl 2p3/2", "atom": "Cl3", "which_is": "Cl in Cl3Zr, bonded to Zr", "atoms_like_it_with_itself": 1, "bond_lengths_ang": {"Zr": [2.49]}, "height_over_the_clean_face's_outermost_heavy_atom_ang": 2.7, "doubt": "Its energy was slow to settle, as La₂O₃'s is without a hole too, and so is a little less sure.", "binding_energy_eV": {"r²SCAN": 201.91, "HSE06": 201.93, "PBEsol": 201.93}, "shifts": [{"from": "free ZrCl4's Cl bonded to Zr", "eV": {"r²SCAN": -4.09, "HSE06": -4.1, "PBEsol": -4.08}, "initial-state_part_in_r²SCAN_eV": -3.18, "final-state_part_in_r²SCAN_eV": -0.91}], "in_r²SCAN": {"bader_charge_without_and_with_the_hole_e": [-0.73, 0.05], "species'_gain_of_bader_electrons_with_the_hole": 0.22, "correction_for_the_hole's_images_already_included_eV": 3.43}}, {"line": "O 1s", "atom": "O4", "which_is": "surface O bonded to H and 2 La, and to Zr of the species", "atoms_like_it_with_itself": 2, "bond_lengths_ang": {"H": [0.97], "La": [2.53, 2.92], "species Zr": [2.14]}, "hydrogen_bonds": ["donated to O, 2.11 Å from the H"], "height_over_the_clean_face's_outermost_heavy_atom_ang": 0.0, "doubt": "Its energy was slow to settle, as La₂O₃'s is without a hole too, and so is a little less sure.", "binding_energy_eV": {"r²SCAN": 534.65, "HSE06": 534.63, "PBEsol": 534.65}, "shifts": [{"from": "the substrate's own line", "eV": {"r²SCAN": 2.57, "HSE06": 2.63, "PBEsol": 2.31}, "initial-state_part_in_r²SCAN_eV": 1.44, "final-state_part_in_r²SCAN_eV": 1.13}], "in_r²SCAN": {"bader_charge_without_and_with_the_hole_e": [-1.35, -0.84], "range_of_the_like_atoms'_initial-state_shifts_from_this_one_eV": [0.0, 0.29], "correction_for_the_hole's_images_already_included_eV": 3.09}}, {"line": "O 1s", "atom": "O5", "which_is": "surface O bonded to 3 La, and to Zr of the species", "atoms_like_it_with_itself": 1, "bond_lengths_ang": {"La": [2.5, 2.51, 2.59], "species Zr": [1.94]}, "height_over_the_clean_face's_outermost_heavy_atom_ang": -0.9, "doubt": "Its energy was slow to settle, as La₂O₃'s is without a hole too, and so is a little less sure.", "binding_energy_eV": {"r²SCAN": 533.16, "HSE06": 533.13, "PBEsol": 533.33}, "shifts": [{"from": "the substrate's own line", "eV": {"r²SCAN": 1.08, "HSE06": 1.13, "PBEsol": 0.99}, "initial-state_part_in_r²SCAN_eV": 0.81, "final-state_part_in_r²SCAN_eV": 0.27}], "in_r²SCAN": {"bader_charge_without_and_with_the_hole_e": [-1.29, -0.81], "correction_for_the_hole's_images_already_included_eV": 3.05}}], "agreement_of_the_functionals": {"shifts_whose_sign_they_agree_on": 5, "shifts_whose_sign_they_disagree_on": 0, "their_mean_span": "0.11 eV, or 3% of the shifts' mean size"}, "clean_face's_top_atoms'_binding_energies_in_r²SCAN_eV": ["O bonded to H and 2 La, 0.0 Å deep: 534.17", "O bonded to H and 3 La, 0.3 Å deep: 534.66", "O bonded to 4 La, 2.4 Å deep: 532.16", "O bonded to 6 La, 3.3 Å deep: 531.82", "O bonded to 5 La, 3.2 Å deep: 531.90"], "structure": {"about": "In Å, with z along the outward normal. The atoms with lines are numbered, and the rest of the species and the slab's nearest atoms follow.", "cell_ang": [[11.786, 0.0, 0.0], [-5.893, 10.207, 0.0], [0.0, 0.0, 25.0]], "atoms": ["Zr1 0.00 0.00 0.00", "Cl2 2.29 -0.81 0.67", "Cl3 -1.46 -0.96 1.77", "O4 -1.82 0.69 -0.87", "O5 0.57 0.32 -1.83", "Cl 0.57 2.37 0.60", "H -2.67 0.58 -0.40", "O -0.32 -1.99 -0.90", "H 4.12 -2.09 -0.38", "H 0.42 4.71 -0.24", "La 2.49 -0.97 -2.78", "H 3.91 0.43 -0.76", "La 0.44 2.69 -2.64", "La -1.52 -0.80 -2.89", "H -0.89 -2.45 -0.27", "H -1.61 3.47 -0.75", "O -4.65 1.03 -0.96", "H -3.37 -1.71 -0.32", "La -3.48 2.22 -2.73", "O -1.80 3.64 -1.68", "O 0.54 -1.71 -4.18", "O 2.34 1.03 -4.30", "O -1.28 1.58 -4.06", "O 0.51 5.02 -1.15", "O -3.55 -1.95 -1.24", "O 4.43 -2.23 -1.29", "O -3.63 -0.08 -3.49", "O 4.14 0.63 -1.68", "H -5.10 1.30 -0.15"]}, "run_times": ["the ground state of a slab in VASP, in PBEsol and then r²SCAN and then HSE06, with its answer to a field (111 atoms): 6,027 s on 16 vCPUs (Intel Xeon).", "a core hole of a slab in VASP, in PBEsol and then r²SCAN and then HSE06, 5 runs (111 atoms): 2,127 to 3,338 s each on 16 vCPUs (AMD EPYC, Intel Xeon)."]}